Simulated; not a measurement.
{"formula": "Cu2WSe4", "space_group": "P-42m", "property": "band gap under pressure", "method": {"name": "r²SCAN+rVV10, from cells of slightly less and more volume with the shape and atoms relaxed, at 0 K", "program": "dft", "known_error": "In our tests of r²SCAN on nine mostly stiff crystals without moments, the gap's dE/d ln V was on average 1.0 eV from the measured one and its dE/dP 7 meV per GPa, though a soft crystal's error per GPa can be many times that."}, "notes": ["Its molecules, chains or layers are only weakly bound to one another, so the modulus, and any slope per GPa, is rough.", "The slopes leave out spin–orbit coupling, which can change them.", "The remaining notes are on the crystal's structure and ground state.", "r²SCAN+rVV10 puts Cu's and Ag's filled d levels too high, so such a compound's gap is typically 0.6 to 1.1 eV too narrow, and can close."], "caution": "Some of these results are doubtful; see the notes after them.", "values": {"gap_slope_with_pressure_meV_per_GPa": null, "gap_slope_with_log_volume_eV": null, "least_direct_gap_slope_with_log_volume_eV": 0.38, "hydrostatic_bulk_modulus_GPa": 23.0}, "structure": {"cell": {"a": 5.511, "c": 5.514}, "sites": [["Cu", "2e", 0.5, 0, 0], ["W", "1a", 0, 0, 0], ["Se", "4n", 0.2433, 0.2433, 0.2559]], "relaxed_in": "r²SCAN+rVV10", "starting_structure": "a calculated one from the Alexandria database"}, "ground_state": {"method": "r²SCAN+rVV10", "program": "dft", "energy_above_hull_meV_per_atom": 14, "band_gap_eV": 1.09, "band_gap_with_spin_orbit_eV": 1.05, "magnetic_order": "none"}, "notes_on_the_results": {"notes": ["With 2% less and more volume (steps of 0.02 in ln V), and the shape and atoms relaxed, the pressure changes by +0.50 and −0.42 GPa, which is a bulk modulus of 23.0 GPa. Each 1% of volume changes a by 0.15% and c by 0.70%.", "The r²SCAN+rVV10 gap changes by −39 meV when squeezed and by +17 meV when stretched. Those make no single slope. The squeezed side alone gives a dE/d ln V of 1.97 eV and the stretched side 0.85, and neither counts as a result.", "The least direct gap changes by −10 meV when squeezed and by +5 meV when stretched, so its dE/d ln V is 0.38 eV and its dE/dP is −16.4 meV per GPa. The two sides differ, so that slope is rough.", "A slope of under 1 eV in the volume is within the method's error, so even its sign is unsure.", "The remaining notes are on the crystal's structure and ground state.", "Another structure of this formula, one from the Materials Project in space group I-42m, lies 8 meV per atom below the crystal."]}, "run_times": {"this_property": ["r²SCAN+rVV10 relaxation in a fixed cell, 5 runs (7 atoms, 250 k-points): from 8 s (1 step) to 14 s (3 steps) on 16 vCPUs (AMD EPYC), summing to 55 s.", "r²SCAN+rVV10 single point with band energies, 3 runs (7 atoms): from 11 s (54 k-points, bands at 35 k-points) to 13 s (48 k-points, bands at 34 k-points) on 4 vCPUs (AMD EPYC), summing to 37 s.", "Together these used 17 vCPU-minutes."]}}